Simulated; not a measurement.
{"formula": "La2ZrRh4Ge3", "space_group": "P-4m2", "property": "orbital make-up of the electronic states", "method": {"name": "r²SCAN, with Löwdin's projections of the states", "program": "our DFT code", "known_error": "In our tests on 61 crystals, our DFT code and VASP agreed within 0.05 eV on a centre and 1 point on a share nine times in ten, but another choice of orbitals often changes a share by 10 to 60% of itself, and typically moves a centre by 0.1 eV, or by 0.3 for an early metal's d and 0.7 for a metal's p."}, "notes": ["Our DFT code projects the states on free atoms' orbitals, made orthogonal by Löwdin's method, and our own script averages over energy, so counts and shares are approximate.", "A shell's centre is the mean energy of the middle 80% of its filled states, over all its element's atoms, and its marks are the means around their 10% and 90% points. Its count includes its share of the bonds, so a formally empty shell has one too.", "Energies are from the Fermi level, and states are counted down to −12 eV, or −17 for La 5d, Zr 4d, Ge 4s and Ge 4p. A shell may have gaps between its marks, so its centre is a mean and needn't be a level. Weight in a distant band can pull a mark far out, and the centre too.", "Densities of states are of both spins, and are converged to about 5%, except beside narrow peaks and in dips. Those at the Fermi level are averaged over about 0.1 eV, so beside a steep edge they take in its tail.", "The rest of the states lies in shells that aren't named, such as most elements' outer s, or in no orbital, as between the atoms. Most metals' empty p shells aren't projected on, so their neighbours' counts and shares take in part of that weight.", "The d shell of La is wide enough to take in part of the neighbours' states, so its weight in the filled states and at the Fermi level can be too high.", "The f shell of La is empty in the free atom, so its count is mixed in from other states, and its weight in the filled states and at the Fermi level depends much on the projection."], "values": {"filled_shells": {"La 5d": {"electrons_per_atom": 2.1, "centre_eV": -2.51, "lower_mark_eV": -6.9, "upper_mark_eV": -0.3}, "La 4f": {"electrons_per_atom": 0.2, "centre_eV": -1.95, "lower_mark_eV": -4.4, "upper_mark_eV": -0.3}, "Zr 4d": {"electrons_per_atom": 2.9, "centre_eV": -2.55, "lower_mark_eV": -5.3, "upper_mark_eV": -0.4}, "Rh 4d": {"electrons_per_atom": 8.3, "centre_eV": -2.82, "lower_mark_eV": -4.5, "upper_mark_eV": -1.4}, "Ge 4s": {"electrons_per_atom": 1.3, "centre_eV": -9.24, "lower_mark_eV": -9.8, "upper_mark_eV": -5.3}, "Ge 4p": {"electrons_per_atom": 2.8, "centre_eV": -3.33, "lower_mark_eV": -5.0, "upper_mark_eV": -0.7}}, "states_at_the_fermi_level_per_eV_per_atom": 0.44, "mean_states_per_eV_per_atom_in_ranges_from_the_fermi_level": {"−1.5 to 0 eV": 0.55, "−0.3 to 0 eV": 0.5, "0 to 0.3 eV": 0.48, "0 to 1.5 eV": 0.6}, "shares_at_the_fermi_level_percent": {"Rh 4d": 28, "La 5d": 24, "Ge 4p": 20, "Zr 4d": 15, "La 4f": 3, "Ge 4s": 2, "the rest": 8}, "states_at_the_fermi_level_per_eV_per_atom_of_its_element": {"La 5d": 0.52, "La 4f": 0.075, "Zr 4d": 0.67, "Rh 4d": 0.31, "Ge 4s": 0.028, "Ge 4p": 0.3}}, "structure": {"cell": {"a": 4.203, "c": 10.912}, "sites": [["La", "2g", 0, 0.5, 0.2631], ["Zr", "1a", 0, 0, 0], ["Rh", "1c", 0.5, 0.5, 0.5], ["Rh", "1d", 0, 0, 0.5], ["Rh", "2g", 0, 0.5, 0.8524], ["Ge", "1b", 0.5, 0.5, 0], ["Ge", "2g", 0, 0.5, 0.6216]], "relaxed_in": "r²SCAN", "starting_structure": "a calculated one from the Alexandria database"}, "ground_state": {"method": "r²SCAN", "program": "our DFT code", "energy_above_hull_meV_per_atom": 9, "magnetic_order": "none"}, "notes_on_the_results": {"notes": ["Within 1.5 eV of the Fermi level the density of states, per eV and atom and averaged over about 0.1 eV, is highest (1.02) at +0.70 eV. It stays above half of that from +0.23 to +1.03 eV. Within 1.5 eV of the Fermi level it is lowest (0.33) at +1.20 eV."]}, "run_times": {"this_property": ["Our DFT code, r²SCAN single point with density of states (10 atoms, 324 k-points, 1,536-point k-mesh for the density of states): 36 s on 16 vCPUs (AMD EPYC)."]}}